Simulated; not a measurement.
{"fragment": "HI", "formula": "HI", "covered_by": "PhMe*, 2 in the cell, or 1.1 a nm²", "abbreviations": {"PhMe": "toluene, C7H8"}, "face": "Mo(110)", "about": "Part of a network of reactions for the thermal atomic layer deposition of Mo on itself. The slab was cut from the crystal at rev-vdW-DF2's lattice (a = 3.149 Å), and is 6.7 Å thick, with its lowest 50% of atoms held. In rev-vdW-DF2's tests of this slab with Cl, CO and an adatom, a finer k-mesh than the energies' moved an energy of adsorption by up to 0.03 eV (1.5%), a wider cell (where the site was the same) by 0.02 eV (0.8%), and more held layers by 0.02 eV (0.9%), where the percentages are of those energies' mean size. ", "method": "Plane-wave PAW DFT in our DFT code. rev-vdW-DF2 made the structures and vibrations, from starts that learned potentials proposed, and r²SCAN+rVV10, optB88-vdW and RPBE are single points on those structures. optB88-vdW is close kin to rev-vdW-DF2, so their agreement shows little. RPBE has no dispersion, so it binds large fragments too weakly, to the slab and to each other. A star marks what is adsorbed. Energies are electronic, with no zero-point energy unless they say so. PET-MAD ran with D3 dispersion. The slab is Mo100, with its lowest 50 atoms held, in a cell of 1.75 nm² by 25 Å, with a dipole correction. Its k-mesh is 2×2 shifted for structures and 3×3 for energies, which are extrapolated from a Gaussian smearing of 0.2 eV. Each energy had a search for lower electronic states. rev-vdW-DF2's also tested for a magnet, and the other methods have spin only where it found one. In a bond or a structure the slab's atoms are marked (s) and the layer's (l), and z is from the slab's highest atom under the layer alone. Atoms count as bonded within 1.22 times the sum of their covalent radii plus 0.1 Å, and hollows of different stacking aren't told apart. Wavenumbers are with the slab held still, so by the reduced mass the stretch of a bond to one of its atoms is too low, by up to about half where that atom is much the lighter. The layer is held still too, so the stretch of a heavy atom's bond to one of its light atoms can be several times too low. The layer's copies are spectators, and whatever the equation names is added to them. Every structure has that same count, which stay whole on the slab but are arranged anew, and its energy is taken against the layer alone, as its own search arranged it, which needn't be the lowest way. What is added can squeeze the spectators into the rest of a small cell, which can cost more than on a wide face at this coverage. Only a metal atom that is added, bare or in a complex, may bond to spectators, and not if one of its ligands is their like. Any other bond to one counts as another species, and so as another step. Whether such a layer would form, or last at a process's temperature, isn't tested here.", "the_layer_alone_in_rev-vdW-DF2": {"copies_by_their_bonds": {"C to 1 Mo (×3); C to 2 Mo (×2); C to 3 Mo": 2}}, "known_errors": ["Against 9 binding energies of H, O and small molecules on Ru, Rh and Ir, derived from measurements, the mean absolute error was 0.33 eV (29% of the mean size) in rev-vdW-DF2, 0.49 (43%) in r²SCAN+rVV10, 0.33 (29%) in optB88-vdW and 0.29 (25%) in RPBE. In rev-vdW-DF2, all of them were too strong. RPBE's error is mostly that of NH₃ and two alkanes, which it binds too weakly or not at all. In rev-vdW-DF2, 7 differences between them of over 0.2 eV (0.61 on average) were 25% off, and 100% had the right sign. So rev-vdW-DF2 missed our pass mark (0.2 eV and 25%, with differences under 50% off and 85% right in sign). Trends between faces are barely tested. No measured case had a halogen, a precursor or a large ligand, or was on Mo or a compound.", "That check is of clean faces. Among spectators only two values were checked, water's binding among O on Ru and CO's barrier to burning among O on Rh (with 0.44 of a layer, against the measured 0.5), and the mean absolute error was 0.18 eV (20% of the mean size) in rev-vdW-DF2, 0.33 (37%) in r²SCAN+rVV10, 0.18 (21%) in optB88-vdW and 0.27 (30%) in RPBE. These are too few for a pass.", "A lower arrangement may exist. A fragment that is no step's reactant has seldom had such a start.", "Of 161 random states and tops on covered faces, a search twice as long from another seed found one lower by over 0.1 eV for 29 (18%), by 1.12 eV at most, and only a higher one for 25. It found one for 1 of the 2 that had none.", "In 14 random cases with no spin in the narrower cells, VASP's r²SCAN+rVV10 gave the saddles' heights over their two ends within 0.008 eV of this program's on average (1.0% of their mean size), and 0.04 eV at worst."], "search": "The learned potential PET-MAD relaxed 73 starts, and then 32 changes to the lowest. Some were set aside, as it broke up (47 starts). Another learned potential relaxed the lowest again. DFT relaxed 4 of the proposed structures.", "reaction": "HI(g) → HI*", "its_energy_eV": {"covered": {"rev-vdW-DF2": -0.85, "r²SCAN+rVV10": -0.92, "optB88-vdW": -0.84, "RPBE": -0.21, "range": "0.71 eV, 101% of their mean size (0.08 eV without RPBE)", "signs": "agree"}, "clean": {"rev-vdW-DF2": -0.91, "r²SCAN+rVV10": -1.01, "optB88-vdW": -0.89, "RPBE": -0.32}}, "rise_from_the_clean_face_eV": {"rev-vdW-DF2": 0.06, "r²SCAN+rVV10": 0.08, "optB88-vdW": 0.05, "RPBE": 0.11, "range": "0.06 eV, of values near zero (0.03 eV without RPBE)", "signs": "agree"}, "in_rev-vdW-DF2": {"bonded": "I to 3 Mo", "bonded_on_the_clean_face": "I to 2 Mo", "bonds_to_the_slab_Å": {"I1–Mo(s)": [2.81, 2.85, 3.35]}, "own_bonds_Å": {"I1–H2": 1.78}, "bader_charge_e": -0.2, "bader_charges_e": {"I1": -0.04, "H2": -0.16}, "work_function_eV": {"the_layer_alone": 3.99, "with_it": 3.87}, "wavenumbers_cm-1": "41 58 104 308 414 1332", "to_the_nearest_spectators_Å": ["H2–H(l) 2.50", "I1–H(l) 4.42"], "structure_Å": "I1 0.00 0.00 2.34; H2 1.42 0.36 3.35; Mo(s) -1.88 -1.19 -0.17; Mo(s) 0.91 -1.20 -0.07; Mo(s) -0.05 1.41 -0.09; H(l) 3.49 1.66 2.84; H(l) 2.08 -3.89 2.15"}, "notes": ["Some of the clean face's values are from a cell of another width."], "doubts": ["Some of these results are doubtful; see the notes after them."], "notes_on_the_results": {"doubts": ["In rev-vdW-DF2 1 of 5 starts of HI* on the clean face didn't stay as they were. The lowest of those became H* + I*, 2.49 eV below the given state, which may be short-lived."]}, "run_times": ["a search for a fragment's layers with the learned potential PET-MAD (175 atoms): 1,630 s on 16 vCPUs (AMD EPYC).", "anneals by molecular dynamics, and relaxations with a learned potential, and not DFT (130 atoms): 56 s on one shared H100.", "relaxations with a learned potential, and not DFT, 2 runs (130 to 132 atoms): 2 s each on one shared H100.", "rev-vdW-DF2 relaxation of a slab in our DFT code, 8 runs (130 to 132 atoms): 272 to 1,105 s each on 16 vCPUs (AMD EPYC, Intel Xeon).", "rev-vdW-DF2 single point on a slab in our DFT code, with a search for lower electronic states, 3 runs (130 to 132 atoms): 67 to 1,145 s each on 16 vCPUs (AMD EPYC, Intel Xeon).", "a search for a fragment's poses with the learned potential PET-MAD (102 atoms): 227 s on 16 vCPUs (Intel Xeon).", "a search for a fragment's poses among spectators with the learned potential PET-MAD (132 atoms): 687 s on 16 vCPUs (AMD EPYC).", "r²SCAN+rVV10 single point on a slab in our DFT code, with a search for lower electronic states, 2 runs (130 to 132 atoms): 367 to 534 s each on 16 vCPUs (AMD EPYC, Intel Xeon).", "optB88-vdW single point on a slab in our DFT code, with a search for lower electronic states, 2 runs (130 to 132 atoms): 108 to 344 s each on 16 vCPUs (AMD EPYC, Intel Xeon).", "RPBE single point on a slab in our DFT code, with a search for lower electronic states, 2 runs (130 to 132 atoms): 120 to 250 s each on 16 vCPUs (AMD EPYC, Intel Xeon).", "rev-vdW-DF2 force constants of an adsorbate by finite differences in our DFT code (132 atoms): 570 s on 16 vCPUs (Intel Xeon)."]}